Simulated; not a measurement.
{"formula": "SrPdTeO6", "space_group": "P312", "property": "electric field gradients and quadrupole couplings", "method": {"name": "r²SCAN", "program": "dft", "known_error": "In our tests on 74 crystals, 83 quadrupole couplings of various elements lay typically 10% from the measured ones, and within 25% four times in five, though small ones can be far off."}, "notes": ["The gradients are for atoms at rest. Vzz is the tensor's principal value of largest size. A coupling is the size of eQVzz/h, for the isotope's tabulated quadrupole moment Q (Stone, IAEA, INDC(NDS)-0833, 2021).", "Spin–orbit coupling is left out, which can move the gradients at and beside Te. In our tests it moved some heavy elements' by next to nothing, and Bi's in Bi₂Se₃ by over half.", "The remaining notes are on the crystal's structure and ground state.", "In our tests on compounds of Rh, Ir, Pd, Pt or Au with oxygen or a halogen, the gap in r²SCAN was typically 30 to 50% narrower than HSE06's, which may itself be too wide."], "values": {"sites": {"Sr": {"Vzz_1e21_V_per_m2": -6.52, "asymmetry": 0.0, "isotope": "87Sr", "quadrupole_coupling_size_MHz": 48.1, "highest_NQR_line_MHz": 8.02}, "Pd": {"Vzz_1e21_V_per_m2": null}, "Te": {"Vzz_1e21_V_per_m2": 5.25, "asymmetry": 0.0}, "O": {"Vzz_1e21_V_per_m2": -12.7, "asymmetry": 0.64, "Vzz_axis": "at 89° to its shortest bond (to Te)", "isotope": "17O", "quadrupole_coupling_size_MHz": 7.89, "highest_NQR_line_MHz": 2.22}}}, "structure": {"cell": {"a": 5.193, "c": 5.425}, "sites": [["Sr", "1a", 0, 0, 0], ["Pd", "1d", "1/3", "2/3", 0.5], ["Te", "1f", "2/3", "1/3", 0.5], ["O", "6l", 0.3756, 0.0094, 0.7004]], "relaxed_in": "r²SCAN", "starting_structure": "a calculated one, made by putting other elements into a structure from the Materials Project or the Crystallography Open Database and relaxing it with the learned potential PET-OMat"}, "ground_state": {"method": "r²SCAN", "program": "dft", "energy_above_hull_meV_per_atom": 0, "magnetic_order": "none"}, "notes_on_the_results": {"notes": ["In 10²¹ V/m², Vzz comes out as +0.61 (asymmetry 0.00) at Pd. That isn't given as a value, since it's what is left of large parts that cancel, on which our codes have disagreed.", "By Löwdin's projections, O's p orbital along the axis of Vzz holds 1.87 electrons, and the two across it 1.55 each on average. These counts move charge from anions to cations, so they compare only between sites with like neighbours, and to about 0.03 electron. In our tests such counts followed large changes of a gradient, but not always those of about 10%."]}, "run_times": {"this_property": ["r²SCAN single point with electric field gradients (9 atoms, 7×7×7 k-mesh): 8 s on 4 vCPUs (AMD EPYC).", "r²SCAN single point (9 atoms, 7×7×7 k-mesh): 12 s on 4 vCPUs (AMD EPYC).", "Together these used 80 vCPU-seconds."]}}